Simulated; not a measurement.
{"formula": "Cu4Te2SeS", "space_group": "I-42m", "property": "optical response and colour of a metal", "method": {"name": "r²SCAN", "program": "dft", "known_error": "In our tests on 21 metals, its reflectance near 633 nm missed the measured one by 4 percentage points in the median, but by 19 to 28 in copper, TiN and AuAl₂, and in an earlier test by 38 in VN."}, "notes": ["The spectrum is that of independent particles, without local fields or spin–orbit coupling. The free electrons' damping isn't calculated, but taken as 0.1 eV. The transitions between bands are smeared by 0.1 eV, and their lifetimes, which would smooth peaks and dips, are left out.", "A reflectance is a flat surface's at normal incidence, and the colour is that of its mirror reflection in daylight. They and ε are means over polarisations. The film is free-standing and has that mean ε, and the sunlight is AM1.5G. The sphere is far smaller than the wavelength, and a value for a range is a mean over photon energy. The dip is the lowest clear local minimum from 390 to 750 nm, and its place is only rough.", "r²SCAN puts the filled d bands of Cu too high, so any transitions from them begin too low, in a true metal by some tenths of an eV.", "The lowest plasmon is taken as the first energy at which ε₁ rises through zero with an ε₂ under 2, or under 5 if that zero is sharp. The strongest peak of energy loss can lie far higher."], "values": {"unscreened_plasma_energy_of_free_electrons_eV": 4.49, "least_unscreened_plasma_energy_over_polarisations_eV": 3.71, "polarisation_of_plasmon_and_onset": "across c", "lowest_plasmon_eV": 2.54, "interband_onset_eV": null, "width_of_clear_window_above_plasmon_eV": 0.02, "reflectance_percent": {"450 nm": 15, "550 nm": 75, "633 nm": 83, "650 nm": 84}, "permittivity_at_633_nm": {"ε1": -6.2, "ε2": 1.7}, "dip_in_reflectance": {"wavelength_nm": 480, "reflectance_percent": 10}, "interband_ε2": {"0.5 eV": 49, "0.75 eV": 52, "1 eV": 16, "1.25 eV": 6.6, "1.5 eV": 3.6, "2 eV": 1.3, "3 eV": 1.6, "5 eV": 6.4}, "plasmonic_quality_−ε1/ε2_at_633_nm": 3.6, "colour_CIELAB": {"L*": 87, "a*": -5, "b*": 72, "C*": 72}, "sunlight_absorbed_by_an_opaque_piece_percent": 29, "daylight_through_a_10_nm_film_percent": 85, "width_of_hyperbolic_range_eV": 0.0, "absorption_of_a_small_sphere_in_water_um2_per_um3": {"400 to 700 nm": 53, "700 to 1350 nm": 3.9}, "mean_interband_ε2_from_800_to_2500_nm": 24}, "structure": {"cell": {"a": 5.49, "c": 11.411}, "sites": [["Cu", "8i", 0.24, 0.24, 0.3933], ["Te", "4d", 0, 0.5, 0.25], ["Se", "2a", 0, 0, 0], ["S", "2b", 0, 0, 0.5]], "relaxed_in": "r²SCAN", "starting_structure": "a calculated one from the Alexandria database"}, "ground_state": {"method": "r²SCAN", "program": "dft", "energy_above_hull_meV_per_atom": 9, "magnetic_order": "none"}, "notes_on_the_results": {"notes": ["The free electrons' plasma energy is 4.49 eV (4.8 across c and 3.7 along c). The plasmon is given for light polarised across c, where the crystal conducts best. With the transitions between bands, the lowest plasmon lies at 2.54 eV, where that polarisation's ε₁ rises through zero and ε₂, with the free electrons' part, is 0.99. By axis, the lowest plasmons are: 2.54 eV across c and 2.48 eV along c.", "Up to 8 eV, the mean ε₂ of the transitions between bands has local peaks of 2.0 at 2.8 eV and 11 at 5.3 eV. For light polarised across c, the ε₂ of the transitions between bands is already over 1 at 0.3 eV, the lowest energy that is looked at, so no onset is given. But it falls under 1 higher up. Counting only energies below 5 eV, it stays there longest from 2.11 eV, and that stretch ends at 2.56 eV. It stays under 1 from the plasmon up to 2.56 eV, which is a clear window of 0.02 eV, less than the transitions are smeared by.", "At 633 nm, depending on the polarisation, it reflects 84% across c and 82% along c, a contrast of 2 points.", "Between 0.5 and 5 eV, a small sphere of it in water absorbs with its most prominent peak at 2.21 eV, where its cross-section for each volume is 203 μm² per μm³ and ε is −3.6 + 1.0i for the polarisation that absorbs most. The sphere's plasmon needs ε₁ near −3.5 and a small ε₂.", "From 6.31 eV to 6.53 eV, ε₁ is negative for one polarisation and positive for another, and that is the widest of several such stretches. But to count as hyperbolic it has to be larger in size than ε₂ in both, and no such range is 0.05 eV wide. Within that stretch it comes nearest at 6.44 eV, where ε is 0.46 + 5.7i across c and −0.39 + 4.9i along c."]}, "run_times": {"this_property": ["r²SCAN single point with independent-particle optics (8 atoms, 392 k-points, 196-point k-mesh for the optics, 116 bands, k·p interpolation between the k-points): 81 s on 4 vCPUs (AMD EPYC)."]}}